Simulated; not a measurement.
{"formula": "OsGe2", "space_group": "C2/m", "property": "relaxed structure and ground state", "method": {"name": "optB88-vdW", "program": "VASP 6.6.1", "in_general": "The crystal is relaxed with density functional theory in VASP, a plane-wave PAW code, using optB88-vdW, a nonlocal van der Waals functional, with spin. DFT starts from a learned potential's guess (PET-MAD or PET-OMat) where that lies near the starting structure, and from the starting structure too where the guess goes far. A few collinear magnetic orders are tried wherever a moment survives, and the relaxation keeps the starting symmetry unless such an order lowers it. All this is at 0 K, for perfectly ordered crystals, without zero-point energy, spin–orbit coupling or a Hubbard U. VASP gives the energies, forces and stresses, and our own optimiser moves the atoms and the cell, with the stress corrected for the finite cutoff."}, "values": {"volume_Å3_per_atom": 16.18, "density_g_per_cm3": 11.47, "formation_energy_eV_per_atom": -0.034, "band_gap_eV": 0.0, "magnetic_order": "none"}, "structure": {"cell": {"a": 9.096, "b": 3.15, "c": 7.766, "beta": 119.24}, "sites": [["Os", "4i", 0.1543, 0, 0.201], ["Ge", "4i", 0.1443, 0, 0.533], ["Ge", "4i", 0.3997, 0, 0.1111]], "relaxed_in": "optB88-vdW", "starting_structure": "a calculated one from the Materials Project", "before_relaxation": {"space_group": "C2/m", "cell": {"a": 9.001, "b": 3.114, "c": 7.716, "beta": 119.21}, "sites": [["Os", "4i", 0.1547, 0, 0.2014], ["Ge", "4i", 0.1439, 0, 0.532], ["Ge", "4i", 0.3987, 0, 0.1086]]}}, "notes_on_the_results": {"notes": ["Relaxed OsGe₂: space group C2/m, 6 atoms in the primitive cell, 16.18 Å³ per atom, 11.47 g/cm³", "Neighbours: Os has 8 Ge at 2.53 to 2.73 Å and 3 Os (1 at 3.01 and 2 at 3.15 Å). Ge1 has 3 Ge (1 at 2.42 and 2 at 2.72 Å) and 3 Os (2 at 2.53 and 1 at 2.62 Å). Ge2 has 5 Os (2 at 2.60, 1 at 2.64 and 2 at 2.73 Å) and 5 Ge (2 at 2.88, 1 at 3.06 and 2 at 3.15 Å).", "Formation energy: −0.034 eV per atom, from hcp Os (space group P6_3/mmc) and Ge (space group Fd-3m).", "Magnetism: no moments. No lower state came from starting with parallel spins.", "Band gap (optB88-vdW): none, as the valence and conduction bands overlap, by at least 0.13 eV. The density of states at the Fermi level, averaged over about 0.1 eV, is 0.14 per eV per atom."]}, "run_times": {"this_calculation": ["VASP, optB88-vdW single point, 4 runs (6 atoms): from 29 s (48 k-points, spin-polarised, light settings) to 1.8 min (525 k-points) on 16 vCPUs, summing to 4.6 min.", "The learned potential PET-OMat, finite-difference Hessian to precondition DFT's relaxation, 2 runs (6 atoms): 8 to 10 s each on 4 vCPUs (AMD EPYC).", "VASP, optB88-vdW relaxation, 2 runs (6 atoms): 2.4 min (108 k-points, 5 steps) and 2.7 min (200 k-points, 3 steps) on 16 vCPUs (AMD EPYC).", "VASP, optB88-vdW single point with band energies (6 atoms, 525 k-points, bands at 1,507 k-points): 9.2 min on 16 vCPUs (AMD EPYC).", "Together these used 5.1 vCPU-hours."]}}